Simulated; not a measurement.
{"series": "A molecule breaks one of a surface atom's bonds (the etchant: HCl; the proton's relay: none; the surface: Si(110), with one H on each top Si atom; the site: 1; the atom's end groups: Cl₂; the atom's bonds to the solid: 2; the earlier steps: 1 × HCl; the kind of bond: one to the solid)", "what_changes": "the bond", "about": "These values are gathered from the members' own records, and the series may have further members that aren't given here. A pair of members is compared in the methods that have both. The methods disagree on it if two put it in opposite orders, each by more than any stated margin, and it's otherwise too close to tell if one is within that margin. Signs are counted likewise. A percentage is null where the mean size is within the margin. Agreement between methods doesn't show that they're right.", "quantities": [{"quantity": "the adsorption energy, in eV", "methods_and_checks": ["Plane-wave PAW DFT on slabs in VASP 6.6.1, with no zero-point terms. A learned potential proposed the structures, r²SCAN+rVV10 converged them, and any other method is a single point on those. Where 17 saddles from the same search were set against experiments, mostly for small molecules on silicon and metals, r²SCAN+rVV10's energy from the gas was off by 0.38 eV on average (70% of their mean size), and too low in 16. Against seven measured activation energies of eliminations from silanes, halodisilanes and germanes in the gas, r²SCAN+rVV10 with zero-point terms was off by 0.18 eV on average (8%), and missed our mark on the changes between like reactions (0.28 eV off, or about 100% of their mean size). On those molecules ωB97M-V (7%) and CCSD(T) (5%) met our marks. The highest step of one atom's removal didn't predict the measured activation energies of eight whole etches of Si and SiO₂, and missed our mark. Three of those, all by halogens or their atoms, had a stage for which no path to a stable product was found, and the other five were off by 0.8 eV on average (about 80%). These checks, and any counts of repeated searches, are from calculations in our DFT code, another code. The quickest 26 of 28 steps that were searched afresh in both codes had the same sort of outcome, though in one a search found only a part of the path. Their r²SCAN+rVV10 barriers and other energies differed by a mean 0.018 eV (under 2%), and by at most 0.05 eV but for two reaction energies (0.13 and 0.28 eV), whose searches probably found different products. The other 2 weren't compared. RPBE has no dispersion term, so can put a state that dispersion binds, as it does a large adsorbed molecule, far too high. The methods' agreement is therefore also counted without it. A value “on a cluster” is a hybrid's on the slab, corrected to the named method on a cluster that is cut from it, and so isn't independent of that hybrid's."], "members": [{"member": "to *Si (a back bond)", "note": "Earlier steps pressed their atoms into a tight place, and the value includes the relief of any strain there.", "r²SCAN+rVV10": -0.25, "CCSD(T) on a cluster": -0.22, "HSE06-D3(BJ)": -0.26, "rev-vdW-DF2": -0.24, "RPBE": 0.03, "ωB97M-V on a cluster": -0.22}, {"member": "to *SiH (a chain bond)", "note": "Earlier steps pressed their atoms into a tight place, and the value includes the relief of any strain there.", "r²SCAN+rVV10": -0.25, "CCSD(T) on a cluster": -0.22, "HSE06-D3(BJ)": -0.26, "rev-vdW-DF2": -0.24, "RPBE": 0.03, "ωB97M-V on a cluster": -0.22}], "agreement": {"margin": 0.03, "all methods but CCSD(T) on a cluster and RPBE and ωB97M-V on a cluster": {"on_each_member's_sign": {"agree": 2, "disagree": 0}, "on_each_pair's_order": {"agree": 0, "disagree": 0, "too_close_to_tell": 1}}, "all methods": {"on_each_member's_sign": {"agree": 0, "disagree": 0, "too_close_to_tell": 2}, "on_each_pair's_order": {"agree": 0, "disagree": 0, "too_close_to_tell": 1}}, "HSE06-D3(BJ) against r²SCAN+rVV10": {"on_each_member's_sign": {"agree": 2, "disagree": 0}, "on_each_pair's_order": {"agree": 0, "disagree": 0, "too_close_to_tell": 1}, "mean_difference": -0.01, "mean_absolute_difference_as_percent_of_the_mean_size": 4.0, "mean_absolute_difference_in_changes_between_members_as_percent_of_their_mean_size": null}, "rev-vdW-DF2 against r²SCAN+rVV10": {"on_each_member's_sign": {"agree": 2, "disagree": 0}, "on_each_pair's_order": {"agree": 0, "disagree": 0, "too_close_to_tell": 1}, "mean_difference": 0.01, "mean_absolute_difference_as_percent_of_the_mean_size": 4.0, "mean_absolute_difference_in_changes_between_members_as_percent_of_their_mean_size": null}, "CCSD(T) on a cluster against r²SCAN+rVV10": {"on_each_member's_sign": {"agree": 2, "disagree": 0}, "on_each_pair's_order": {"agree": 0, "disagree": 0, "too_close_to_tell": 1}, "mean_difference": 0.03, "mean_absolute_difference_as_percent_of_the_mean_size": 12.0, "mean_absolute_difference_in_changes_between_members_as_percent_of_their_mean_size": null}, "RPBE against r²SCAN+rVV10": {"on_each_member's_sign": {"agree": 0, "disagree": 0, "too_close_to_tell": 2}, "on_each_pair's_order": {"agree": 0, "disagree": 0, "too_close_to_tell": 1}, "mean_difference": 0.28, "mean_absolute_difference_as_percent_of_the_mean_size": 112.0, "mean_absolute_difference_in_changes_between_members_as_percent_of_their_mean_size": null}, "ωB97M-V on a cluster against r²SCAN+rVV10": {"on_each_member's_sign": {"agree": 2, "disagree": 0}, "on_each_pair's_order": {"agree": 0, "disagree": 0, "too_close_to_tell": 1}, "mean_difference": 0.03, "mean_absolute_difference_as_percent_of_the_mean_size": 12.0, "mean_absolute_difference_in_changes_between_members_as_percent_of_their_mean_size": null}}}, {"quantity": "the reaction energy, in eV", "methods_and_checks": ["Plane-wave PAW DFT on slabs in VASP 6.6.1, with no zero-point terms. A learned potential proposed the structures, r²SCAN+rVV10 converged them, and any other method is a single point on those. Where 17 saddles from the same search were set against experiments, mostly for small molecules on silicon and metals, r²SCAN+rVV10's energy from the gas was off by 0.38 eV on average (70% of their mean size), and too low in 16. Against seven measured activation energies of eliminations from silanes, halodisilanes and germanes in the gas, r²SCAN+rVV10 with zero-point terms was off by 0.18 eV on average (8%), and missed our mark on the changes between like reactions (0.28 eV off, or about 100% of their mean size). On those molecules ωB97M-V (7%) and CCSD(T) (5%) met our marks. The highest step of one atom's removal didn't predict the measured activation energies of eight whole etches of Si and SiO₂, and missed our mark. Three of those, all by halogens or their atoms, had a stage for which no path to a stable product was found, and the other five were off by 0.8 eV on average (about 80%). These checks, and any counts of repeated searches, are from calculations in our DFT code, another code. The quickest 26 of 28 steps that were searched afresh in both codes had the same sort of outcome, though in one a search found only a part of the path. Their r²SCAN+rVV10 barriers and other energies differed by a mean 0.018 eV (under 2%), and by at most 0.05 eV but for two reaction energies (0.13 and 0.28 eV), whose searches probably found different products. The other 2 weren't compared. RPBE has no dispersion term, so can put a state that dispersion binds, as it does a large adsorbed molecule, far too high. The methods' agreement is therefore also counted without it. A value “on a cluster” is a hybrid's on the slab, corrected to the named method on a cluster that is cut from it, and so isn't independent of that hybrid's."], "members": [{"member": "to *Si (a back bond)", "note": "Earlier steps pressed their atoms into a tight place, and the value includes the relief of any strain there.", "r²SCAN+rVV10": -2.01, "CCSD(T) on a cluster": -1.94, "HSE06-D3(BJ)": -1.78, "rev-vdW-DF2": -1.85, "RPBE": -1.89, "ωB97M-V on a cluster": -2.01}, {"member": "to *SiH (a chain bond)", "note": "Earlier steps pressed their atoms into a tight place, and the value includes the relief of any strain there.", "r²SCAN+rVV10": 0.38, "CCSD(T) on a cluster": 0.5, "HSE06-D3(BJ)": 0.44, "rev-vdW-DF2": 0.42, "RPBE": 1.02, "ωB97M-V on a cluster": 0.41}], "agreement": {"margin": 0.03, "all methods but CCSD(T) on a cluster and RPBE and ωB97M-V on a cluster": {"on_each_member's_sign": {"agree": 2, "disagree": 0}, "on_each_pair's_order": {"agree": 1, "disagree": 0}}, "all methods": {"on_each_member's_sign": {"agree": 2, "disagree": 0}, "on_each_pair's_order": {"agree": 1, "disagree": 0}}, "HSE06-D3(BJ) against r²SCAN+rVV10": {"on_each_member's_sign": {"agree": 2, "disagree": 0}, "on_each_pair's_order": {"agree": 1, "disagree": 0}, "mean_difference": 0.145, "mean_absolute_difference_as_percent_of_the_mean_size": 12.1, "mean_absolute_difference_in_changes_between_members_as_percent_of_their_mean_size": 7.1}, "rev-vdW-DF2 against r²SCAN+rVV10": {"on_each_member's_sign": {"agree": 2, "disagree": 0}, "on_each_pair's_order": {"agree": 1, "disagree": 0}, "mean_difference": 0.1, "mean_absolute_difference_as_percent_of_the_mean_size": 8.4, "mean_absolute_difference_in_changes_between_members_as_percent_of_their_mean_size": 5.0}, "CCSD(T) on a cluster against r²SCAN+rVV10": {"on_each_member's_sign": {"agree": 2, "disagree": 0}, "on_each_pair's_order": {"agree": 1, "disagree": 0}, "mean_difference": 0.095, "mean_absolute_difference_as_percent_of_the_mean_size": 7.9, "mean_absolute_difference_in_changes_between_members_as_percent_of_their_mean_size": 2.1}, "RPBE against r²SCAN+rVV10": {"on_each_member's_sign": {"agree": 2, "disagree": 0}, "on_each_pair's_order": {"agree": 1, "disagree": 0}, "mean_difference": 0.38, "mean_absolute_difference_as_percent_of_the_mean_size": 31.8, "mean_absolute_difference_in_changes_between_members_as_percent_of_their_mean_size": 21.8}, "ωB97M-V on a cluster against r²SCAN+rVV10": {"on_each_member's_sign": {"agree": 2, "disagree": 0}, "on_each_pair's_order": {"agree": 1, "disagree": 0}, "mean_difference": 0.015, "mean_absolute_difference_as_percent_of_the_mean_size": 1.3, "mean_absolute_difference_in_changes_between_members_as_percent_of_their_mean_size": 1.3}}}]}